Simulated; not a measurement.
{"formula": "Cs2KInAs2", "space_group": "Ibam", "property": "refractive index and optical absorption", "method": {"name": "r²SCAN+rVV10 by independent particles, moved to HSE06's gap, without excitons, local fields, phonons or spin–orbit coupling", "program": "dft", "known_error": "In our tests on 54 crystals with direct gaps over 1.2 eV, it missed the refractive index measured below the gap by 3% on average, while Abbe numbers were about a quarter too high, and absorption near the edge was often only half the measured."}, "notes": ["The onsets share the error of HSE06's gap. In our tests on 150 semiconductors to which it gave 1 to 4 eV, HSE06 missed the measured gap by 0.3 eV on average, and was up to about 1 eV too narrow in ionic ones.", "The remaining notes are on the crystal's structure and ground state.", "The gap in r²SCAN+rVV10 is typically 20 to 30% too narrow, by our tests."], "caution": "Some of these results are doubtful; see the notes after them.", "structure": {"cell": {"a": 7.565, "b": 16.085, "c": 7.07}, "sites": [["Cs", "8j", 0.2511, 0.3241, 0], ["K", "4a", 0, 0, 0.25], ["In", "4b", 0.5, 0, 0.25], ["As", "8j", 0.193, 0.5928, 0]], "relaxed_in": "r²SCAN+rVV10", "starting_structure": "a calculated one from the Open Quantum Materials Database"}, "values": {"refractive_index_at_long_wavelengths": 2.61, "electronic_permittivity": 6.82, "refractive_index_at_589_nm": 3.14, "refractive_index_at_589_nm_by_polarisation": {"along a": 3.03, "along b": 3.08, "along c": 3.31}, "birefringence_at_long_wavelengths": 0.134, "birefringence_at_589_nm": 0.281, "abbe_number": null, "onset_of_direct_absorption_at_1_per_μm_eV": 1.72, "onset_above_band_gap_eV": 0.28, "onset_of_direct_absorption_at_10_per_μm_eV": 2.34, "direct_absorption_at_589_nm_per_μm": 5.5, "efficiency_of_an_ideal_solar_cell_0.5_μm_thick_by_direct_absorption_percent": 23.7}, "ground_state": {"method": "r²SCAN+rVV10", "program": "dft", "energy_above_hull_meV_per_atom": 0, "magnetic_order": "none"}, "notes_on_the_results": {"notes": ["Every transition is moved up by 0.35 eV, which makes the least direct gap 1.55 eV, as in HSE06. The band gap in HSE06 is 1.44 eV, and without phonons nothing is absorbed between the two.", "The transition across r²SCAN+rVV10's least direct gap, at Γ, is forbidden or nearly so: its Kane energy 2|p|²/m is under 0.01 eV. The first transition at that point whose mean Kane energy is 1 eV or more lies 0.08 eV higher.", "Some polarisation reaches 1 per μm at 1.63 eV, and at 1.78 eV all of them do, a spread of 0.15 eV. By axis, it is first reached at 1.63 eV along a, 1.78 eV along b and 1.78 eV along c.", "Up to 9 eV, the mean ε₂, smoothed by 0.1 eV, has peaks of 11 at 3.6 eV and 11 at 4.2 eV.", "Light of 589 nm lies above the direct gap, so the index there is the real part of a complex one, which we haven't tested and which can change fast with the wavelength. The mean index rises by 0.1441 from 656 to 486 nm, for an Abbe number of 14.9, which doesn't count, since the crystal absorbs at or near those wavelengths.", "Sunlight (AM1.5G) offers 31.2 mA/cm² above the band gap of 1.44 eV, of which a film 500 nm thick on a mirror, with no reflection at its front, absorbs 22.7 by direct transitions. With only the radiative loss of a perfect absorber with that gap, a film's efficiency would be 23.7%."]}, "run_times": {"this_property": ["HSE06 single point with band energies (12 atoms, 32 k-points, bands at 7 k-points): 33 s on 16 vCPUs (Intel Xeon).", "r²SCAN+rVV10 single point with independent-particle optics (12 atoms, 48 k-points, 144 bands, k·p interpolation between the k-points): 1.7 min on 4 vCPUs (Intel Xeon).", "r²SCAN+rVV10 single point with independent-particle optics (12 atoms, 48 k-points, 1 k-point for the optics, 21 empty bands): 52 s on 4 vCPUs (Intel Xeon).", "Together these used 19 vCPU-minutes."]}}